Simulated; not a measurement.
{"material": "amorphous Ge₀.₇Ta₀.₃O₂.₁₅ on Ge", "family": "amorphous insulators on silicon, germanium and other cubic channels", "design": {"channel": "Ge", "host": "Ge", "guest": "Ta", "share": 0.3, "nitrogen": 0}, "what": "one periodic stack of amorphous Ge₀.₇Ta₀.₃O₂.₁₅ and Ge(001), with two interfaces", "formula": "Ta12Ge116O102", "method": "A stack is periodic, with two abrupt interfaces on Ge(001), and has no native oxide, interlayer, hydrogen or fixed charge. The insulator has just enough extra anions to take the electrons of the faces' cut bonds. The insulator was melted and quenched between the faces by the learned potential PET-MAD, with every mass set to 25 u, under restraints that keep the channel whole, its back bonds free of anions, the anions apart and the film unpolarised. Then r²SCAN relaxed it for up to about eight steps at one k-point, with the channel's inner planes held, and lined up the two sides by the potentials at their atoms. The insulator's edges are medians over 6 cells of the glass alone, which PET-MAD quenched and r²SCAN relaxed. They are from PBE0 with 1/ε∞ of exact exchange, in one snapshot of PET-MAD's zero-point and 300 K vibrations. The channel's edges are HSE06's at r²SCAN's lattice, with the valence edge raised as spin–orbit coupling raises r²SCAN's. The code is our DFT code, but for the channel's lattice and spin–orbit shift and the glass's ε∞, which are VASP's.", "check_against_measurements": {"summary": "This method failed its check, against internal photoemission from one group on 12 channels and photoemission from seven groups on silicon. Between channels, a change in the insulator's conduction edge over the channel's valence edge was 0.68 eV off (root mean square), where 0.5 was allowed and predicting no change gives 0.70. A change of insulator was 0.69 eV off for electrons, against 0.64, and 0.87 for holes, against 0.92. Without silica, both were about twice as far off as predicting no change. Against internal photoemission, the conduction edges of insulators other than silica lay 0.5 eV too low on silicon, on average, and 0.5 eV too high on germanium. Barriers for holes were 0.7 eV too high on average, and Al₂O₃'s and HfO₂'s on silicon 0.9 to 2.3 eV too high. Nine of the alloy channels weren't compared, SiGe among them. The channel's gap, which the barrier for electrons subtracts, is unchecked, as are the density, the permittivity and the bonds.", "properties": {}}, "caveats": ["The potential feels no long-range field, and it sets where the ions near the interface end up, and so the interface's dipole. Melting eight pairs again in r²SCAN moved their mean barriers by up to 0.7 eV, and the standard errors leave that out.", "A stack has a gap if r²SCAN gives it over 0.3 eV at its one k-point. The others are averaged in, and the mean is unsound if they are the majority.", "By our own rule, a cell is partly crystallised if its cations' strongest Bragg peak is over half a perfect crystal's. Glassy ones have 0.15 to 0.4 of it, and some lie between.", "The hybrid's gaps of these glasses can miss those of real films by about 2 eV either way. Silica's is 9.9 eV against a measured 8.9 (Afanas'ev and Stesmans, 2000)."], "this_stack": {"electron_barrier_ev": 1.06, "hole_barrier_ev": 5.15, "r2scan_gap_at_one_k_point_ev": 0.354}, "mean_of_all_stacks": {"electron_barrier_ev": 1.732, "hole_barrier_ev": 4.478, "percent_with_a_gap": 80.0}, "partly_crystallised": false, "strongest_bragg_peak_of_the_cations": 0.213, "mean_atom_of_the_channel_faces": {"bonds_to_insulator_anions": 2.125, "bonds_to_insulator_cations": 0.0, "bonds_along_the_face": 0.0, "share_with_under_four_bonds": 0.0}, "largest_force_left_ev_angstrom": 0.07, "quench_ps": 13.8, "structure_from_learned_potential": {"lattice_angstrom": [[11.361, 0.0, 0.0], [0.0, 11.361, 0.0], [0.0, 0.0, 33.6]], "sites_fractional": [["Ge", 0.9813, 0.0251, 0.4249], ["Ge", 0.2811, 0.2958, 0.4333], ["Ge", 0.9759, 0.4944, 0.4287], ["Ge", 0.2698, 0.7823, 0.4229], ["Ge", 0.4809, 0.9741, 0.4137], ["Ge", 0.7832, 0.2739, 0.4262], ["Ge", 0.4867, 0.5042, 0.4195], ["Ge", 0.6914, 0.7034, 0.4432], ["Ge", 0.126, 0.3852, 0.3865], ["Ge", 0.3689, 0.1377, 0.3846], ["Ge", 0.115, 0.8869, 0.3854], ["Ge", 0.367, 0.6341, 0.3786], ["Ge", 0.6274, 0.3759, 0.3843], ["Ge", 0.8765, 0.1418, 0.3762], ["Ge", 0.6306, 0.8536, 0.3805], ["Ge", 0.856, 0.6349, 0.3879], ["Ge", 0.0104, 0.2603, 0.3384], ["Ge", 0.2456, 0.006, 0.3411], ["Ge", 0.9943, 0.7516, 0.3427], ["Ge", 0.2461, 0.5012, 0.3395], ["Ge", 0.5022, 0.251, 0.3406], ["Ge", 0.7486, 0.999, 0.3398], ["Ge", 0.4999, 0.7483, 0.3366], ["Ge", 0.7503, 0.5022, 0.3408], ["Ge", 0.125, 0.125, 0.2959], ["Ge", 0.375, 0.375, 0.2959], ["Ge", 0.125, 0.625, 0.2959], ["Ge", 0.375, 0.875, 0.2959], ["Ge", 0.625, 0.125, 0.2959], ["Ge", 0.875, 0.375, 0.2959], ["Ge", 0.625, 0.625, 0.2959], ["Ge", 0.875, 0.875, 0.2959], ["Ge", 0.0, 0.0, 0.2536], ["Ge", 0.25, 0.25, 0.2536], ["Ge", 0.0, 0.5, 0.2536], ["Ge", 0.25, 0.75, 0.2536], ["Ge", 0.5, 0.0, 0.2536], ["Ge", 0.75, 0.25, 0.2536], ["Ge", 0.5, 0.5, 0.2536], ["Ge", 0.75, 0.75, 0.2536], ["Ge", 0.125, 0.375, 0.2113], ["Ge", 0.375, 0.125, 0.2113], ["Ge", 0.125, 0.875, 0.2113], ["Ge", 0.375, 0.625, 0.2113], ["Ge", 0.625, 0.375, 0.2113], ["Ge", 0.875, 0.125, 0.2113], ["Ge", 0.625, 0.875, 0.2113], ["Ge", 0.875, 0.625, 0.2113], ["Ge", 0.0, 0.25, 0.1691], ["Ge", 0.25, 0.0, 0.1691], ["Ge", 0.0, 0.75, 0.1691], ["Ge", 0.25, 0.5, 0.1691], ["Ge", 0.5, 0.25, 0.1691], ["Ge", 0.75, 0.0, 0.1691], ["Ge", 0.5, 0.75, 0.1691], ["Ge", 0.75, 0.5, 0.1691], ["Ge", 0.125, 0.125, 0.1268], ["Ge", 0.375, 0.375, 0.1268], ["Ge", 0.125, 0.625, 0.1268], ["Ge", 0.375, 0.875, 0.1268], ["Ge", 0.625, 0.125, 0.1268], ["Ge", 0.875, 0.375, 0.1268], ["Ge", 0.625, 0.625, 0.1268], ["Ge", 0.875, 0.875, 0.1268], ["Ge", 0.0005, 0.0037, 0.0882], ["Ge", 0.2547, 0.2463, 0.0836], ["Ge", 0.0071, 0.4983, 0.0835], ["Ge", 0.2523, 0.7454, 0.0863], ["Ge", 0.5058, 0.9996, 0.0837], ["Ge", 0.7472, 0.2553, 0.084], ["Ge", 0.5022, 0.5019, 0.0833], ["Ge", 0.7518, 0.7474, 0.0837], ["Ge", 0.1296, 0.3674, 0.041], ["Ge", 0.3927, 0.1348, 0.0406], ["Ge", 0.1333, 0.8873, 0.05], ["Ge", 0.3514, 0.602, 0.0441], ["Ge", 0.6455, 0.3958, 0.0387], ["Ge", 0.8757, 0.123, 0.0478], ["Ge", 0.6241, 0.8677, 0.0412], ["Ge", 0.893, 0.6351, 0.0421], ["Ge", 0.9812, 0.2538, 0.0027], ["Ge", 0.2787, 0.9807, 0.0073], ["Ge", 0.0002, 0.7899, 0.0046], ["Ge", 0.2611, 0.4356, 0.9871], ["Ge", 0.5057, 0.2816, 0.9996], ["Ge", 0.7794, 0.9783, 0.0065], ["Ge", 0.4684, 0.7473, 0.0097], ["Ge", 0.8068, 0.504, 0.9928], ["O", 0.1514, 0.2375, 0.6843], ["Ta", 0.6038, 0.4739, 0.7564], ["O", 0.6878, 0.1677, 0.8265], ["O", 0.5617, 0.9868, 0.6938], ["Ge", 0.8124, 0.5739, 0.8125], ["Ta", 0.8214, 0.7682, 0.5163], ["O", 0.3017, 0.5904, 0.6824], ["O", 0.529, 0.1499, 0.7542], ["O", 0.3007, 0.6383, 0.6036], ["Ge", 0.1752, 0.7185, 0.5871], ["O", 0.5602, 0.8789, 0.9443], ["O", 0.7392, 0.5555, 0.7269], ["O", 0.9093, 0.9149, 0.6609], ["O", 0.3546, 0.8492, 0.9931], ["O", 0.648, 0.0723, 0.8949], ["O", 0.595, 0.6759, 0.6712], ["Ta", 0.1884, 0.6128, 0.8172], ["Ge", 0.0924, 0.6806, 0.4926], ["O", 0.6893, 0.7998, 0.5558], ["O", 0.2208, 0.7248, 0.4685], ["O", 0.2736, 0.4152, 0.7394], ["O", 0.2231, 0.3987, 0.6258], ["O", 0.7391, 0.0851, 0.9714], ["Ge", 0.3031, 0.5817, 0.907], ["Ge", 0.8747, 0.0273, 0.6275], ["O", 0.6928, 0.8351, 0.4747], ["Ge", 0.3759, 0.1556, 0.8721], ["O", 0.7796, 0.2832, 0.9217], ["O", 0.2961, 0.2989, 0.8152], ["O", 0.9046, 0.8463, 0.7395], ["O", 0.3372, 0.7535, 0.9205], ["O", 0.8552, 0.5463, 0.8616], ["O", 0.8995, 0.38, 0.988], ["Ta", 0.5328, 0.8181, 0.6986], ["Ta", 0.2775, 0.8956, 0.6956], ["O", 0.8484, 0.579, 0.9474], ["O", 0.8939, 0.1311, 0.8759], ["O", 0.2185, 0.1321, 0.6104], ["O", 0.4538, 0.5797, 0.8958], ["O", 0.1486, 0.83, 0.7262], ["O", 0.2292, 0.184, 0.8831], ["Ta", 0.7122, 0.5548, 0.6723], ["Ge", 0.5191, 0.3349, 0.6594], ["O", 0.1425, 0.6561, 0.5412], ["Ta", 0.0155, 0.9178, 0.7048], ["O", 0.407, 0.0515, 0.9087], ["O", 0.0469, 0.5445, 0.4728], ["O", 0.1153, 0.2374, 0.7666], ["O", 0.5749, 0.0388, 0.4494], ["Ge", 0.0075, 0.8288, 0.8548], ["O", 0.8454, 0.9733, 0.4432], ["O", 0.3769, 0.8848, 0.44], ["Ge", 0.9323, 0.6158, 0.6017], ["Ta", 0.5317, 0.7247, 0.9143], ["O", 0.6124, 0.244, 0.6323], ["O", 0.9782, 0.7832, 0.4916], ["O", 0.3297, 0.0385, 0.7177], ["Ta", 0.8404, 0.0788, 0.8251], ["O", 0.1481, 0.9573, 0.6668], ["O", 0.4389, 0.0965, 0.8283], ["O", 0.8952, 0.1983, 0.7922], ["O", 0.6976, 0.3255, 0.7625], ["Ta", 0.5454, 0.2072, 0.8051], ["O", 0.518, 0.8457, 0.8717], ["O", 0.1928, 0.8733, 0.588], ["O", 0.0649, 0.6716, 0.6211], ["O", 0.7512, 0.9648, 0.7944], ["O", 0.47, 0.2872, 0.8648], ["Ge", 0.8513, 0.3286, 0.7663], ["Ge", 0.3209, 0.5613, 0.7325], ["O", 0.8214, 0.7258, 0.8043], ["O", 0.0278, 0.2799, 0.5298], ["O", 0.033, 0.3357, 0.8937], ["O", 0.5647, 0.6104, 0.4492], ["Ge", 0.7644, 0.2693, 0.6283], ["O", 0.7552, 0.1857, 0.4689], ["O", 0.4299, 0.2308, 0.6832], ["Ge", 0.1823, 0.3145, 0.9059], ["O", 0.5068, 0.3756, 0.7978], ["O", 0.8922, 0.462, 0.7882], ["O", 0.6826, 0.6823, 0.8993], ["O", 0.7363, 0.0009, 0.6069], ["O", 0.6562, 0.8031, 0.7386], ["O", 0.8944, 0.7053, 0.5624], ["O", 0.4128, 0.4018, 0.9881], ["Ge", 0.1999, 0.3553, 0.7798], ["O", 0.9462, 0.4813, 0.5773], ["O", 0.1606, 0.0613, 0.5337], ["O", 0.0173, 0.2803, 0.6164], ["Ge", 0.1137, 0.1766, 0.5029], ["Ta", 0.7162, 0.0242, 0.4777], ["Ge", 0.1399, 0.0195, 0.5835], ["Ge", 0.8304, 0.6441, 0.9009], ["O", 0.4543, 0.4469, 0.631], ["O", 0.2457, 0.5568, 0.9546], ["O", 0.3891, 0.4058, 0.4466], ["O", 0.8422, 0.1581, 0.6543], ["O", 0.284, 0.422, 0.8865], ["O", 0.8283, 0.9502, 0.5226], ["O", 0.0661, 0.7282, 0.8205], ["O", 0.1267, 0.8829, 0.8843], ["O", 0.4697, 0.5653, 0.7467], ["Ge", 0.1598, 0.2596, 0.6327], ["O", 0.3964, 0.8471, 0.6603], ["O", 0.6632, 0.5477, 0.802], ["O", 0.5873, 0.4266, 0.6958], ["O", 0.3499, 0.5448, 0.8236], ["O", 0.7774, 0.6386, 0.4845], ["O", 0.0948, 0.7628, 0.9618], ["Ge", 0.6797, 0.1705, 0.9339], ["O", 0.8882, 0.8837, 0.985], ["O", 0.7701, 0.4112, 0.6492], ["O", 0.2341, 0.2525, 0.482], ["O", 0.5303, 0.6714, 0.9687], ["Ge", 0.3157, 0.5181, 0.6356], ["Ge", 0.3863, 0.4044, 0.84], ["Ge", 0.5366, 0.9678, 0.9029], ["O", 0.9531, 0.9523, 0.8304], ["O", 0.0384, 0.1188, 0.4624], ["Ge", 0.9262, 0.2363, 0.9125], ["O", 0.9878, 0.0333, 0.5926], ["O", 0.8314, 0.6301, 0.6421], ["O", 0.211, 0.9896, 0.9585], ["O", 0.8823, 0.3796, 0.4466], ["Ge", 0.7067, 0.9504, 0.5592], ["O", 0.6282, 0.0437, 0.5282], ["O", 0.207, 0.3136, 0.9567], ["Ge", 0.4686, 0.1013, 0.7086], ["Ta", 0.2031, 0.8458, 0.9314], ["O", 0.003, 0.0694, 0.7252], ["O", 0.1945, 0.6363, 0.8749], ["Ge", 0.7781, 0.8327, 0.7685], ["O", 0.122, 0.4659, 0.8071], ["Ge", 0.9548, 0.3296, 0.5717], ["O", 0.5493, 0.2329, 0.9514], ["O", 0.9262, 0.3138, 0.721], ["O", 0.9916, 0.1788, 0.9558], ["Ge", 0.0468, 0.2161, 0.7204], ["O", 0.8111, 0.2728, 0.5785], ["O", 0.9157, 0.7706, 0.8922], ["O", 0.2383, 0.6487, 0.7646], ["O", 0.4074, 0.8072, 0.7324]]}, "structure_after_r2scan": {"lattice_angstrom": [[11.361, 0.0, 0.0], [0.0, 11.361, 0.0], [0.0, 0.0, 33.6]], "sites_fractional": [["Ge", 0.9837, 0.0185, 0.4199], ["Ge", 0.2836, 0.2913, 0.4292], ["Ge", 0.9773, 0.4849, 0.4238], ["Ge", 0.2701, 0.7782, 0.4204], ["Ge", 0.48, 0.9693, 0.4105], ["Ge", 0.7837, 0.266, 0.4224], ["Ge", 0.4887, 0.501, 0.4153], ["Ge", 0.6966, 0.6992, 0.4356], ["Ge", 0.1273, 0.3794, 0.3845], ["Ge", 0.3715, 0.1346, 0.3833], ["Ge", 0.1167, 0.8816, 0.3834], ["Ge", 0.3663, 0.6307, 0.3768], ["Ge", 0.6281, 0.3711, 0.3826], ["Ge", 0.8758, 0.1353, 0.3735], ["Ge", 0.6269, 0.8497, 0.3786], ["Ge", 0.8589, 0.628, 0.3864], ["Ge", 0.009, 0.2576, 0.3368], ["Ge", 0.2459, 0.0048, 0.34], ["Ge", 0.9939, 0.7488, 0.3412], ["Ge", 0.2447, 0.499, 0.3378], ["Ge", 0.5013, 0.2492, 0.339], ["Ge", 0.745, 0.995, 0.3382], ["Ge", 0.497, 0.7461, 0.3348], ["Ge", 0.75, 0.4995, 0.3394], ["Ge", 0.125, 0.125, 0.2959], ["Ge", 0.375, 0.375, 0.2959], ["Ge", 0.125, 0.625, 0.2959], ["Ge", 0.375, 0.875, 0.2959], ["Ge", 0.625, 0.125, 0.2959], ["Ge", 0.875, 0.375, 0.2959], ["Ge", 0.625, 0.625, 0.2959], ["Ge", 0.875, 0.875, 0.2959], ["Ge", 0.0, 0.0, 0.2536], ["Ge", 0.25, 0.25, 0.2536], ["Ge", 0.0, 0.5, 0.2536], ["Ge", 0.25, 0.75, 0.2536], ["Ge", 0.5, 0.0, 0.2536], ["Ge", 0.75, 0.25, 0.2536], ["Ge", 0.5, 0.5, 0.2536], ["Ge", 0.75, 0.75, 0.2536], ["Ge", 0.125, 0.375, 0.2113], ["Ge", 0.375, 0.125, 0.2113], ["Ge", 0.125, 0.875, 0.2113], ["Ge", 0.375, 0.625, 0.2113], ["Ge", 0.625, 0.375, 0.2113], ["Ge", 0.875, 0.125, 0.2113], ["Ge", 0.625, 0.875, 0.2113], ["Ge", 0.875, 0.625, 0.2113], ["Ge", 0.0, 0.25, 0.1691], ["Ge", 0.25, 0.0, 0.1691], ["Ge", 0.0, 0.75, 0.1691], ["Ge", 0.25, 0.5, 0.1691], ["Ge", 0.5, 0.25, 0.1691], ["Ge", 0.75, 0.0, 0.1691], ["Ge", 0.5, 0.75, 0.1691], ["Ge", 0.75, 0.5, 0.1691], ["Ge", 0.125, 0.125, 0.1268], ["Ge", 0.375, 0.375, 0.1268], ["Ge", 0.125, 0.625, 0.1268], ["Ge", 0.375, 0.875, 0.1268], ["Ge", 0.625, 0.125, 0.1268], ["Ge", 0.875, 0.375, 0.1268], ["Ge", 0.625, 0.625, 0.1268], ["Ge", 0.875, 0.875, 0.1268], ["Ge", 0.9965, 0.0057, 0.0874], ["Ge", 0.2531, 0.245, 0.0845], ["Ge", 0.0056, 0.4968, 0.0835], ["Ge", 0.2539, 0.7423, 0.086], ["Ge", 0.5062, 0.9971, 0.0836], ["Ge", 0.7465, 0.2549, 0.0831], ["Ge", 0.4997, 0.5043, 0.082], ["Ge", 0.7496, 0.747, 0.0826], ["Ge", 0.1219, 0.3585, 0.0413], ["Ge", 0.3869, 0.1297, 0.0413], ["Ge", 0.1286, 0.8815, 0.0507], ["Ge", 0.3461, 0.5991, 0.0405], ["Ge", 0.6385, 0.3909, 0.0363], ["Ge", 0.8673, 0.1187, 0.0442], ["Ge", 0.6175, 0.8644, 0.0386], ["Ge", 0.8886, 0.6275, 0.0403], ["Ge", 0.9773, 0.2448, 0.9992], ["Ge", 0.2682, 0.9803, 0.0079], ["Ge", 0.997, 0.7843, 0.0053], ["Ge", 0.2509, 0.4246, 0.9877], ["Ge", 0.4945, 0.2736, 0.9994], ["Ge", 0.7735, 0.9708, 0.0025], ["Ge", 0.4595, 0.7471, 0.0055], ["Ge", 0.8057, 0.4913, 0.9909], ["O", 0.1539, 0.2129, 0.6782], ["Ta", 0.6011, 0.4353, 0.7505], ["O", 0.6744, 0.1344, 0.8183], ["O", 0.5655, 0.9614, 0.6849], ["Ge", 0.807, 0.5382, 0.8078], ["Ta", 0.8184, 0.7505, 0.5121], ["O", 0.2982, 0.5725, 0.6783], ["O", 0.5173, 0.0993, 0.7506], ["O", 0.2986, 0.6184, 0.5993], ["Ge", 0.178, 0.704, 0.5813], ["O", 0.5498, 0.8591, 0.9397], ["O", 0.7407, 0.5259, 0.7224], ["O", 0.9081, 0.8979, 0.6564], ["O", 0.3429, 0.8515, 0.9856], ["O", 0.6124, 0.0654, 0.8895], ["O", 0.6004, 0.6505, 0.6635], ["Ta", 0.1887, 0.6, 0.8137], ["Ge", 0.0935, 0.668, 0.4884], ["O", 0.6825, 0.7823, 0.5508], ["O", 0.221, 0.7208, 0.4662], ["O", 0.2642, 0.4006, 0.7347], ["O", 0.211, 0.3836, 0.6218], ["O", 0.743, 0.041, 0.9566], ["Ge", 0.288, 0.5756, 0.9086], ["Ge", 0.8767, 0.0078, 0.6217], ["O", 0.7002, 0.8249, 0.4701], ["Ge", 0.357, 0.1321, 0.8701], ["O", 0.7591, 0.2623, 0.9189], ["O", 0.2787, 0.284, 0.8135], ["O", 0.9071, 0.8198, 0.7339], ["O", 0.327, 0.7354, 0.9194], ["O", 0.8467, 0.5216, 0.8577], ["O", 0.8975, 0.369, 0.9812], ["Ta", 0.5382, 0.7916, 0.6904], ["Ta", 0.28, 0.8626, 0.6857], ["O", 0.8395, 0.5663, 0.9444], ["O", 0.8722, 0.1143, 0.8717], ["O", 0.2231, 0.1119, 0.605], ["O", 0.4368, 0.5577, 0.8949], ["O", 0.1516, 0.7981, 0.7175], ["O", 0.2132, 0.1672, 0.8824], ["Ta", 0.7189, 0.531, 0.6682], ["Ge", 0.5195, 0.3124, 0.653], ["O", 0.1421, 0.6368, 0.5369], ["Ta", 0.018, 0.8892, 0.6989], ["O", 0.3802, 0.0155, 0.9033], ["O", 0.0518, 0.5332, 0.4676], ["O", 0.1161, 0.2203, 0.7616], ["O", 0.5818, 0.0281, 0.4454], ["Ge", 0.0118, 0.8123, 0.8549], ["O", 0.8538, 0.9636, 0.4415], ["O", 0.3755, 0.8821, 0.4372], ["Ge", 0.9366, 0.5995, 0.5982], ["Ta", 0.5237, 0.7014, 0.9111], ["O", 0.6107, 0.2277, 0.6229], ["O", 0.9777, 0.7685, 0.4899], ["O", 0.3287, 0.0084, 0.7063], ["Ta", 0.8319, 0.052, 0.8212], ["O", 0.1481, 0.9228, 0.6581], ["O", 0.4115, 0.0742, 0.8249], ["O", 0.8909, 0.1648, 0.7864], ["O", 0.7015, 0.2917, 0.7501], ["Ta", 0.527, 0.1714, 0.7996], ["O", 0.5071, 0.8209, 0.8678], ["O", 0.2022, 0.858, 0.5789], ["O", 0.0656, 0.6681, 0.6159], ["O", 0.7528, 0.9299, 0.7901], ["O", 0.4513, 0.2659, 0.8618], ["Ge", 0.8507, 0.2951, 0.7598], ["Ge", 0.3226, 0.5434, 0.7287], ["O", 0.8196, 0.6872, 0.7957], ["O", 0.0284, 0.2721, 0.5227], ["O", 0.0144, 0.3118, 0.8905], ["O", 0.5673, 0.6105, 0.4432], ["Ge", 0.764, 0.2504, 0.6205], ["O", 0.7584, 0.1759, 0.4652], ["O", 0.4395, 0.206, 0.6795], ["Ge", 0.1594, 0.2922, 0.9078], ["O", 0.5023, 0.329, 0.783], ["O", 0.8886, 0.4245, 0.785], ["O", 0.6735, 0.6583, 0.8939], ["O", 0.7377, 0.981, 0.602], ["O", 0.6606, 0.7787, 0.7307], ["O", 0.8837, 0.6794, 0.5591], ["O", 0.3987, 0.3813, 0.9791], ["Ge", 0.1923, 0.3436, 0.7761], ["O", 0.9639, 0.4632, 0.5766], ["O", 0.1577, 0.0509, 0.5278], ["O", 0.0195, 0.2476, 0.6085], ["Ge", 0.1183, 0.1694, 0.4968], ["Ta", 0.7208, 0.0143, 0.4741], ["Ge", 0.1428, 0.0026, 0.577], ["Ge", 0.8225, 0.6217, 0.8969], ["O", 0.4438, 0.4203, 0.6263], ["O", 0.2221, 0.5411, 0.9535], ["O", 0.39, 0.402, 0.4416], ["O", 0.8416, 0.1404, 0.647], ["O", 0.26, 0.4023, 0.8884], ["O", 0.8276, 0.9336, 0.52], ["O", 0.0724, 0.7221, 0.8174], ["O", 0.1254, 0.8674, 0.8859], ["O", 0.4718, 0.5358, 0.7404], ["Ge", 0.1605, 0.2383, 0.627], ["O", 0.4028, 0.8199, 0.6512], ["O", 0.6595, 0.5044, 0.7972], ["O", 0.5891, 0.4045, 0.6884], ["O", 0.3452, 0.5141, 0.8206], ["O", 0.7779, 0.6268, 0.4788], ["O", 0.0952, 0.7623, 0.9619], ["Ge", 0.6625, 0.1466, 0.9315], ["O", 0.8847, 0.873, 0.9845], ["O", 0.7726, 0.3906, 0.642], ["O", 0.2404, 0.2463, 0.4784], ["O", 0.5227, 0.6603, 0.9659], ["Ge", 0.3099, 0.4984, 0.6315], ["Ge", 0.3535, 0.3821, 0.8459], ["Ge", 0.5193, 0.945, 0.8985], ["O", 0.9501, 0.9325, 0.8303], ["O", 0.05, 0.1179, 0.4542], ["Ge", 0.9058, 0.2153, 0.9103], ["O", 0.9906, 0.0061, 0.5871], ["O", 0.8444, 0.6072, 0.6412], ["O", 0.1954, 0.995, 0.9602], ["O", 0.8824, 0.3722, 0.442], ["Ge", 0.7029, 0.932, 0.5544], ["O", 0.6282, 0.0304, 0.5244], ["O", 0.1807, 0.3009, 0.9582], ["Ge", 0.4697, 0.0703, 0.7018], ["Ta", 0.2061, 0.8472, 0.9346], ["O", 0.0182, 0.0409, 0.7193], ["O", 0.1899, 0.6142, 0.8708], ["Ge", 0.7799, 0.8013, 0.7627], ["O", 0.1139, 0.4595, 0.8006], ["Ge", 0.959, 0.314, 0.5661], ["O", 0.5364, 0.199, 0.9543], ["O", 0.9294, 0.2833, 0.7151], ["O", 0.9777, 0.1616, 0.9527], ["Ge", 0.0528, 0.1908, 0.7153], ["O", 0.8136, 0.2599, 0.5712], ["O", 0.9109, 0.7456, 0.8874], ["O", 0.2518, 0.6355, 0.7627], ["O", 0.4112, 0.7785, 0.7232]]}, "definitions": "The barrier for holes is the channel's valence edge less the insulator's, and that for electrons is the insulator's conduction edge less the channel's. By our own rule, the glass's valence edge passes over one filled level for every 20 anions, which in oxides usually puts it 0.2 to 0.7 eV under the highest, and with nitrogen can put it further. Its conduction edge passes over up to as many empty levels that are spread over fewer than ten atoms.", "run_times": ["r²SCAN and HSE06 on the channel's crystal in our DFT code (8 atoms): 44 s on 16 vCPUs (Intel Xeon).", "melt, quench and vibrations of the glass with PET-MAD, 6 runs (107 atoms): 1,189 to 2,142 s each on 4 vCPUs (AMD EPYC, Intel Xeon).", "r²SCAN relaxation of the glass in our DFT code, 6 runs (107 atoms): 182 to 937 s each on 16 vCPUs (AMD EPYC, Intel Xeon).", "levels of the glass in our DFT code, once with HSE06 and twice with dielectric-dependent PBE0, 6 runs (107 atoms): 372 to 772 s each on 16 vCPUs (AMD EPYC, Intel Xeon).", "melt and quench of the insulator on the channel with PET-MAD, 10 runs (230 atoms): 1,084 to 1,915 s each on 16 vCPUs (AMD EPYC).", "r²SCAN relaxation of the stack in our DFT code, 10 runs (230 atoms): 247 to 568 s each on 16 vCPUs (Intel Xeon)."]}